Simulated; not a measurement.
{"formula": "LaCoAl", "space_group": "P2_1/c", "property": "relaxed structure and formation energy", "method": {"name": "r²SCAN", "program": "dft", "known_error": "On alloys and other crystals with few anions or none in our tests, it missed measured formation enthalpies by 0.05 eV per atom and volumes by 1.5% on average. Its competing phases and elements may have used any of our builds. Put on one zero, their energies agreed within 0.13 meV per atom in nine of ten, but about one magnetic run in fifty ended in another state."}, "notes": ["A learned potential took the relaxation's first steps, and DFT finished it. No distortion of lower symmetry was looked for, except any that an order of spins or orbitals brings, so the crystal may be unstable against one.", "The hull is built from a list of measured and predicted phases of these elements, in the same method. Most of those were relaxed by a learned potential and then loosely by DFT, which in a few left the potential's cell as it was.", "In our tests the cohesive energies of 22 transition metals missed by 0.4 eV per atom on average, and a compound carries its elements' errors in proportion.", "The states at the Fermi level are averaged over about 0.1 eV.", "The formation energy is relative to double hcp La, ferromagnetic fcc Co (lower in r²SCAN than its usual form) and fcc Al.", "r²SCAN puts the magnetic metals Cr, Fe and Co too low in energy beside many of their compounds, so one that has been made can seem unstable, most of all where that element is among its competing phases. In our tests, the formation energies of CoSb, Co₂P, Zr₂Co, HfCo₂, FeGe, FeSi and Cr₃Si lay about 0.1 to 0.2 eV per atom above measured ones, but those of Pt's alloys with Cr or Fe (CrPt₃, FePt, FePt₃ and Fe₃Pt) lay about as far below."], "values": {"formation_energy_eV_per_atom": -0.305, "energy_above_hull_meV_per_atom": 64, "cohesive_energy_eV_per_atom": 4.39, "band_gap_eV": 0.0, "states_at_fermi_level_per_eV_per_atom": 0.59, "unenhanced_sommerfeld_coefficient_mJ_per_K2_per_mol_of_atoms": 1.4, "density_g_per_cm3": 5.91, "volume_Å3_per_atom": 21.06, "magnetic_order": "none", "dimensions_of_bonding": 3, "is_polar": false, "nearest_neighbours_Å": {"Co–Al": 2.38, "La–Co": 2.44}, "neighbours": {"La": "4 Co (2 at 2.44 to 2.71 and 2 at 3.33 to 3.34 Å, the nearest two 149° apart), 7 Al at 3.25 to 3.56 Å and 4 La (1 at 3.60, 2 at 3.66 and 1 at 3.97 Å) [1 more Co at 3.79 Å]", "Co": "3 Al (1 at 2.38, 1 at 2.41 and 1 at 2.43 Å), 4 La (2 at 2.44 to 2.71 and 2 at 3.33 to 3.34 Å) and 1 Co at 2.70 Å", "Al": "3 Co (1 at 2.38, 1 at 2.41 and 1 at 2.43 Å) and 5 La at 3.25 to 3.46 Å"}, "shortest_distances_of_other_pairs_Å": {"Al–Al": 3.5}, "lowest_mixture_of_other_formulas": [{"formula": "CoAl", "space_group": "Pm-3m", "share_of_atoms": 0.571, "formation_energy_eV_per_atom": -0.537, "structure_is_from": "the Materials Project"}, {"formula": "La4Co", "space_group": "I4_1/amd", "share_of_atoms": 0.238, "formation_energy_eV_per_atom": -0.05, "structure_is_from": "Alexandria"}, {"formula": "La3Al", "space_group": "P6_3/mmc", "share_of_atoms": 0.191, "formation_energy_eV_per_atom": -0.259, "structure_is_from": "the Materials Project"}], "energy_above_that_mixture_meV_per_atom": 64}, "structure": {"cell": {"a": 6.116, "b": 6.1, "c": 8.735, "beta": 129.16}, "sites": [["La", "4e", 0.1727, 0.1392, 0.3937], ["Co", "4e", 0.3411, 0.6384, 0.3452], ["Al", "4e", 0.3531, 0.6371, 0.6283]], "relaxed_in": "r²SCAN", "before_relaxation": {"source": "a calculated one from the Alexandria database", "space_group": "P2_1/c", "cell": {"a": 6.163, "b": 6.076, "c": 8.721, "beta": 128.8}, "sites": [["La", "4e", 0.1801, 0.1405, 0.3972], ["Co", "4e", 0.344, 0.6337, 0.3462], ["Al", "4e", 0.3348, 0.6341, 0.622]]}}, "notes_on_the_results": {"notes": ["Another structure of this formula, one built by analogy with a form of CeCoAl, in space group C2/m, lies 11 meV per atom below the crystal. That structure has a formation energy of −0.316 eV per atom and 20.2 Å³ per atom, and is listed with 6 atoms in its primitive cell. On its own mesh of k-points, that structure's gap is zero in r²SCAN.", "No lower state came from starting with parallel or opposed spins."]}, "run_times": {"relaxation_and_ground_state": ["The learned potential PET-OMat, first guess at the structure, which DFT may not use (12 atoms): 12 s on 4 vCPUs (Intel Xeon).", "r²SCAN single point, 3 runs (12 atoms): from 15 s (120 k-points, light settings) to 21 s (128 k-points, light settings) on 4 vCPUs (Intel Xeon), summing to 56 s.", "r²SCAN single point, 9 runs: from 10 s (12 atoms, 120 k-points, spin-polarised, light settings) to 19 s (24 atoms, 64 k-points, spin-polarised, light settings) on 16 vCPUs (AMD EPYC), summing to 2.1 min.", "r²SCAN relaxation (12 atoms, 144 k-points, 9 steps): 17 s on 16 vCPUs (AMD EPYC).", "r²SCAN single point with band energies (12 atoms, 200 k-points, bands at 260 k-points): 16 s on 16 vCPUs (AMD EPYC).", "Together these used 46 vCPU-minutes."]}}